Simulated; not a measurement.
{"formula": "CuGeAs2", "space_group": "I-42d", "property": "Bader charges", "method": {"name": "r²SCAN, with Bader's analysis of the density", "program": "our DFT code", "known_error": "In our tests on over 100 crystals, our DFT code's and VASP's mean charges of an element differed by 0.01 e in the median, and by about 0.3 e at most, in perchlorates, where our DFT code's match a calculation with all the electrons."}, "notes": ["A Bader charge is not an oxidation state: in a salt it's usually smaller, and in an alloy it also counts how the atoms share the space.", "Our own script averages the atoms' charges, and gives any maximum of the density on a bond between two like atoms of a non-metal or metalloid to those atoms.", "Electrons between the atoms, as in an electride, count as an atom's unless the density has a maximum there."], "values": {"mean_charges_e": {"Cu": 0.22, "Ge": 0.45, "As": -0.34}, "mean_basin_volumes_Å3": {"Cu": 15.5, "Ge": 19.5, "As": 25.0}}, "structure": {"cell": {"a": 5.577, "c": 10.932}, "sites": [["Cu", "4a", 0, 0, 0], ["Ge", "4b", 0, 0, 0.5], ["As", "8d", 0.234, 0.25, 0.125]], "relaxed_in": "r²SCAN", "starting_structure": "a calculated one from the Alexandria database"}, "ground_state": {"method": "r²SCAN", "program": "our DFT code", "energy_above_hull_meV_per_atom": 33, "magnetic_order": "none"}, "run_times": {"this_property": ["Our DFT code, r²SCAN single point with Bader charges (8 atoms, 600 k-points): 31 s on 4 vCPUs (AMD EPYC)."]}}